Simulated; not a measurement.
{"formula": "C2HK5N4", "space_group": "P4/ncc", "property": "orbital make-up of the electronic states", "method": {"name": "r²SCAN+rVV10, with Löwdin's projections of the states", "program": "our DFT code", "known_error": "In our tests on 61 crystals, our DFT code and VASP agreed within 0.05 eV on a centre and 1 point on a share nine times in ten, but another choice of orbitals often changes a share by 10 to 60% of itself, and typically moves a centre by 0.1 eV, or by 0.3 for an early metal's d and 0.7 for a metal's p."}, "notes": ["Our DFT code projects the states on free atoms' orbitals, made orthogonal by Löwdin's method, and our own script averages over energy, so counts and shares are approximate.", "A shell's centre is the mean energy of the middle 80% of its filled states, over all its element's atoms, and its marks are the means around their 10% and 90% points. Its count includes its share of the bonds, so a formally empty shell has one too.", "What a shell has below the lowest energy that is counted, as in the 2s bands of N, O and F, is left out, so its count can be short.", "Energies are from the valence-band top, and states are counted down to −12 eV, or −17 for K 3p. A shell may have gaps between its marks, so its centre is a mean and needn't be a level. Weight in a distant band can pull a mark far out, and the centre too.", "The shares of the highest filled and the lowest empty state are means over any states that are degenerate with them. Those within 0.3 eV can differ, since a flatter band nearby can outweigh that state.", "The remaining notes are on the crystal's structure and ground state.", "The gap in r²SCAN+rVV10 is typically 20 to 30% too narrow, by our tests."], "caution": "Some of these results are doubtful; see the notes after them.", "structure": {"origin_choice": 2, "cell": {"a": 8.982, "c": 10.915}, "sites": [["K", "4c", 0.25, 0.25, 0.1509], ["K", "16g", 0.0442, 0.6453, 0.1019], ["C", "8f", 0.1037, 0.8963, 0.25], ["N", "16g", 0.0551, 0.6532, 0.8478], ["H", "4c", 0.25, 0.25, 0.4023]], "relaxed_in": "r²SCAN+rVV10", "starting_structure": "a measured one from the Crystallography Open Database"}, "values": {"filled_shells": {"K 3p": {"electrons_per_atom": 6.0, "centre_eV": -13.02, "lower_mark_eV": -13.3, "upper_mark_eV": -12.5}, "C 2p": {"electrons_per_atom": 2.0, "centre_eV": -4.34, "lower_mark_eV": -4.6, "upper_mark_eV": -4.0}, "N 2p": {"electrons_per_atom": 4.1, "centre_eV": -2.4, "lower_mark_eV": -4.9, "upper_mark_eV": -0.1}, "H 1s": {"electrons_per_atom": 1.6, "centre_eV": -0.62, "lower_mark_eV": -0.8, "upper_mark_eV": -0.3}}, "shares_within_0.3_eV_of_the_valence_band_top_percent": {"N 2p": 93, "H 1s": 3, "the rest": 4}, "shares_within_0.3_eV_of_the_conduction_band_bottom_percent": {"C 2p": 6, "H 1s": 4, "N 2p": 3, "the rest": 88}, "shares_of_the_highest_filled_state_percent": {"N 2p": 97, "the rest": 3}, "shares_of_the_lowest_empty_state_percent": {"C 2p": 5, "N 2p": 2, "the rest": 93}}, "ground_state": {"method": "r²SCAN+rVV10", "program": "our DFT code", "energy_above_hull_meV_per_atom": 0, "magnetic_order": "none"}, "notes_on_the_results": {"notes": ["The highest energy at which K 3p holds most of the states is −12.50 eV, and the next band begins 7.35 eV above that.", "The rest of the states lies in shells that aren't named, such as most elements' outer s, or in no orbital, as between the atoms. At the conduction-band bottom it is so large that the named shells are a poor description. Most metals' empty p shells aren't projected on, so their neighbours' counts and shares take in part of that weight."]}, "run_times": {"this_property": ["Our DFT code, r²SCAN+rVV10 single point with density of states (48 atoms, 3×3×3 k-mesh, 245-point k-mesh for the density of states): 62 s on 16 vCPUs (AMD EPYC)."]}}